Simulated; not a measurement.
{"formula": "La3TiO6", "space_group": "Cmc2_1", "property": "magnetic ordering temperature, exchange couplings and magnons", "method": {"name": "r²SCAN+U (U = 1.4 eV on Ti) fit to collinear orders' energies, with a classical Monte Carlo", "program": "The DFT code and UppASD 6.0.2", "known_error": "On oxides and fluorides with a U it was mostly too low, and came within a quarter of the measured ordering temperature for 7 of 9 in our first test but only 1 of 11 in a second, where it gave 0.1 to 2 times the measured one, and it was far too high for a ferromagnetic iodide."}, "notes": ["These values belong to the calculated collinear order, which may well not be the real one, and another order would have others.", "The couplings are from the energies of collinear orders, with the relaxed crystal held. 14 runs were made, in cells of up to 40 atoms. The k-meshes have 27 to 54 points.", "The Curie–Weiss temperature is much rougher than an ordering temperature, and can have the wrong sign where couplings compete.", "A coupling's neighbours are the number of such pairs that an atom of its first site has, on average.", "With the same couplings, quantum spins S would have mean-field and Curie–Weiss temperatures (S + 1)/S times as large as these classical ones.", "With a U the couplings and magnons may still be too strong. Classical spins order too low, which can hide that in the temperature.", "The remaining notes are on the crystal's structure and ground state.", "r²SCAN+U can choose the wrong magnetic order, or give one to a crystal that really has none.", "A U can give moments to a compound with one d electron that really has none, as it does the metal SrVO₃, and VO₂, whose ions really pair."], "caution": "The crystal's structure or ground state is in some doubt; see the notes after the results.", "values": {"curie_temperature_K": 1.9, "mean_field_temperature_K": 5.6, "curie_weiss_temperature_K": 5.6, "model_keeps_the_order": true, "magnon_bandwidth_meV": 5.9, "spin_wave_stiffness_meV_Å2": 4.7, "exchange_stiffness_pJ_per_m": 0.01, "mean_spins_with_what_they_induce_μB": {"Ti": 1.0}, "chief_couplings": [{"pair": "Ti–Ti", "distance_Å": 5.38, "neighbours": 2, "J_meV": 0.69}, {"pair": "Ti–Ti", "distance_Å": 5.72, "neighbours": 4, "J_meV": 0.02}, {"pair": "Ti–Ti", "distance_Å": 5.76, "neighbours": 2, "J_meV": -0.02}, {"pair": "Ti–Ti", "distance_Å": 7.83, "neighbours": 2, "J_meV": 0.01}]}, "structure": {"cell": {"a": 9.491, "b": 11.822, "c": 5.757}, "sites": [["La", "4a", 0, 0.1045, 0], ["La", "8b", 0.1947, 0.3925, 0.0385], ["Ti", "4a", 0, 0.308, 0.5735], ["O", "4a", 0, 0.2818, 0.2435], ["O", "4a", 0, 0.4488, 0.7486], ["O", "8b", 0.1579, 0.2435, 0.7395], ["O", "8b", 0.1586, 0.0115, 0.2719]], "relaxed_in": "r²SCAN+U (U = 1.4 eV on Ti)", "starting_structure": "a calculated one from the Alexandria database"}, "ground_state": {"method": "r²SCAN+U", "program": "dft", "energy_above_hull_meV_per_atom": 75, "magnetic_order": "ferromagnetic", "kind_of_order_is_decided_in_this_method": false}, "notes_on_the_results": {"notes": ["They are fitted to E = −Σ J e·e over pairs of unit vectors, so a positive J favours parallel spins. There are 5 couplings, out to 7.8 Å, which take in those of longer bonds. Of the couplings, 1 is too small to tell from none, and taken as none. The fit misses the energies by 0.01 meV per spin, where those energies span 1.5 meV per spin.", "All of one atom's couplings add up to: Ti +1.44 meV.", "In the model this order is stable against every small turn, so no spiral, canting or other order lies lower.", "The magnons are from linear spin-wave theory without anisotropy. Their stiffness is the geometric mean of three principal values that run from 1.5 to 11 meV Å².", "The remaining notes are on the crystal's structure and ground state.", "The magnetic order is undecided, since the lowest states are too close to rank with confidence.", "The gap depends on the order: in r²SCAN+U and on the same k-points, another state, with opposed spins and no net moment, has a gap that is 0.06 eV wider."]}, "run_times": {"this_property": ["r²SCAN+U single point, 13 runs (spin-polarised): from 20 s (20 atoms, 54 k-points) to 95 s (40 atoms, 32 k-points) on 16 vCPUs, summing to 8.6 min.", "r²SCAN+U single point (20 atoms, 54 k-points, spin-polarised): 45 s on 4 vCPUs (AMD EPYC).", "UppASD, classical Heisenberg Monte Carlo temperature scan with the model's ground state and spin waves (2 spins and 10 couplings per cell, supercells of some thousands of spins): 26 s on 16 vCPUs (AMD EPYC).", "Together these used 2.5 vCPU-hours."]}}